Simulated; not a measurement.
{"formula": "SrGaTaO5", "space_group": "C2/c", "property": "refractive index and optical absorption", "method": {"name": "r²SCAN by independent particles, moved to HSE06's gap, without excitons, local fields, phonons or spin–orbit coupling", "program": "dft", "known_error": "In our tests on 54 crystals with direct gaps over 1.2 eV, it missed the refractive index measured below the gap by 3% on average, while Abbe numbers were about a quarter too high, and absorption near the edge was often only half the measured."}, "notes": ["The onsets share the error of HSE06's gap. In our tests on 35 oxides of early transition metals to which it gave over 4 eV, HSE06's gap was always wider than the measured one, mostly an edge of absorption, by 1.0 eV on average.", "The remaining notes are on the crystal's structure and ground state.", "In a wide-gap oxide of Ti, V, Nb, Ta, Mo or W, the gap in r²SCAN is typically 0 to 15% below the measured edge of absorption, by our tests."], "values": {"refractive_index_at_long_wavelengths": 1.91, "electronic_permittivity": 3.65, "refractive_index_at_589_nm": 1.95, "refractive_index_at_589_nm_by_polarisation": {"nearly perpendicular to the bc plane": 1.94, "along b": 1.94, "at 8° from c": 1.96}, "birefringence_at_long_wavelengths": 0.017, "birefringence_at_589_nm": 0.021, "abbe_number": 37, "onset_of_direct_absorption_at_1_per_μm_eV": 5.62, "onset_above_band_gap_eV": 0.37, "onset_of_direct_absorption_at_10_per_μm_eV": 6.03, "direct_absorption_at_589_nm_per_μm": 0, "efficiency_of_an_ideal_solar_cell_0.5_μm_thick_by_direct_absorption_percent": 0.0}, "structure": {"cell": {"a": 6.912, "b": 9.239, "c": 7.482, "beta": 113.98}, "sites": [["Sr", "4e", 0, 0.3301, 0.25], ["Ga", "4e", 0, 0.6864, 0.25], ["Ta", "4a", 0, 0, 0], ["O", "4e", 0, 0.062, 0.25], ["O", "8f", 0.0961, 0.2008, 0.5999], ["O", "8f", 0.2003, 0.4402, 0.9129]], "relaxed_in": "r²SCAN", "starting_structure": "a calculated one from the Alexandria database"}, "ground_state": {"method": "r²SCAN", "program": "dft", "energy_above_hull_meV_per_atom": 0, "magnetic_order": "none"}, "notes_on_the_results": {"notes": ["Every transition is moved up by 1.09 eV, which makes the least direct gap 5.32 eV, as in HSE06. The band gap in HSE06 is 5.25 eV, and without phonons nothing is absorbed between the two.", "The transition across r²SCAN's least direct gap, at Γ, is forbidden or nearly so: its Kane energy 2|p|²/m is under 0.01 eV. The first transition at that point whose mean Kane energy is 1 eV or more lies 0.81 eV higher.", "Direct absorption that is under 1 per μm, but can still matter in a thick piece, begins at the least direct gap of 5.32 eV.", "Some polarisation reaches 1 per μm at 5.52 eV, and at 5.73 eV all of them do, a spread of 0.20 eV. The first polarisation lies at 43° from c and the last at 18° from a, 89° apart.", "Up to 12 eV, the mean ε₂, smoothed, has a peak of 6.6 at 6.6 eV."]}, "run_times": {"this_property": ["HSE06 single point with band energies (16 atoms, 24 k-points, bands at 3 k-points): 18 s on 16 vCPUs (AMD EPYC).", "r²SCAN single point with independent-particle optics, 2 runs (16 atoms, 84 k-points): 26 s (1 k-point for the optics, 48 empty bands) and 6.2 min (68 empty bands) on 4 vCPUs (AMD EPYC).", "Together these used 32 vCPU-minutes."]}}